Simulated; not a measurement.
{"formula": "RbY2CuS4", "space_group": "Cmcm", "property": "Bader charges", "method": {"name": "r²SCAN, with Bader's analysis of the density", "program": "our DFT code", "known_error": "In our tests on over 100 crystals, our DFT code's and VASP's mean charges of an element differed by 0.01 e in the median, and by about 0.3 e at most, in perchlorates, where our DFT code's match a calculation with all the electrons."}, "notes": ["Sites are numbered by element in the order of the structure's list, and are given only where an element's atoms differ by 0.05 e or more.", "A Bader charge is not an oxidation state: in a salt it's usually smaller, and in an alloy it also counts how the atoms share the space.", "Our own script averages the atoms' charges, and gives any maximum of the density on a bond between two like atoms of a non-metal or metalloid to those atoms.", "The remaining notes are on the crystal's structure and ground state.", "r²SCAN puts Cu's and Ag's filled d levels too high, so such a compound's gap is typically 0.6 to 1.1 eV too narrow, and can close."], "values": {"mean_charges_e": {"Rb": 0.81, "Y": 2.02, "Cu": 0.45, "S": -1.33}, "charges_of_unlike_sites_e": {"S1": -1.44, "S2": -1.23, "S3": -1.32}, "mean_basin_volumes_Å3": {"Rb": 25.1, "Y": 14.6, "Cu": 13.5, "S": 29.8}}, "structure": {"cell": {"a": 3.975, "b": 13.706, "c": 13.747}, "sites": [["Rb", "4c", 0, 0.107, 0.25], ["Y", "8f", 0, 0.3656, 0.0618], ["Cu", "4c", 0, 0.8343, 0.25], ["S", "4a", 0, 0, 0], ["S", "4c", 0, 0.424, 0.25], ["S", "8f", 0, 0.2601, 0.6092]], "relaxed_in": "r²SCAN", "starting_structure": "a calculated one from the Materials Cloud three-dimensional crystals database, as copied in the data set Massive Atomic Diversity"}, "ground_state": {"method": "r²SCAN", "program": "our DFT code", "energy_above_hull_meV_per_atom": 0, "magnetic_order": "none"}, "run_times": {"this_property": ["Our DFT code, r²SCAN single point with Bader charges (16 atoms, 96 k-points): 25 s on 4 vCPUs (AMD EPYC)."]}}